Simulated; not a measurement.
{"formula": "K2TlMoCl8", "space_group": "P2/m", "property": "magnetic ground state among collinear orders", "method": {"name": "r²SCAN+U+rVV10 (U = 2.7 eV on Mo)", "program": "dft", "known_error": "On oxides and halides with a U in our tests, it told rightly whether a magnet has a net moment or is an antiferromagnet in 158 of 184, missed measured ordered moments by 0.3 μB on average, and gave an order to 10 of 11 that really have none. Its competing phases and elements may have used any of our builds. Put on one zero, their energies agreed within 0.13 meV per atom in nine of ten, but about one magnetic run in fifty ended in another state."}, "notes": ["The moments are spins alone, and a site's is that within a sphere whose radius is about 0.4 of its atom's shortest bond. That holds only a third to three quarters of a 4d or 5d ion's spin.", "The values with spin–orbit coupling rest on a further run, with no atom moved and the spins started along c. All the others leave it out."], "caution": "Some of these results are doubtful; see the notes after them.", "structure": {"cell": {"a": 6.183, "b": 7.894, "c": 7.028, "beta": 90.89}, "sites": [["K", "2i", 0, 0.258, 0], ["Tl", "1g", 0.5, 0, 0.5], ["Mo", "1h", 0.5, 0.5, 0.5], ["Cl", "2m", 0.2988, 0, 0.1927], ["Cl", "2n", 0.3015, 0.5, 0.1976], ["Cl", "4o", 0.2625, 0.2683, 0.6198]], "relaxed_in": "r²SCAN+U+rVV10 (U = 2.7 eV on Mo)", "starting_structure": "a calculated one from the Alexandria database"}, "values": {"magnetic_order": "antiferromagnetic", "kind_of_order_is_decided_in_this_method": true, "net_moment_μB_per_formula_unit": 0.0, "site_moments_μB": {"Mo": [2.1, -2.1]}, "with_spin_orbit": {"sizes_of_spin_moments_μB": {"Mo": 2.1}}, "without_it_on_the_same_k_points": {"sizes_of_spin_moments_μB": {"Mo": 2.1}}, "list_of_orders": [{"order": "the ground state's order (spins opposed in none of the Mo–Mo pairs at 6.18 Å, all at 7.03 Å and all at 7.89 Å)", "energy_meV_per_magnetic_atom": -1.4}, {"order": "spins opposed in none of the Mo–Mo pairs at 6.18 Å, none at 7.03 Å and all at 7.89 Å", "energy_meV_per_magnetic_atom": -1.2}, {"order": "spins opposed in all of the Mo–Mo pairs at 6.18 Å, all at 7.03 Å and all at 7.89 Å", "energy_meV_per_magnetic_atom": -1.2}, {"order": "spins opposed in all of the Mo–Mo pairs at 6.18 Å, none at 7.03 Å and all at 7.89 Å", "energy_meV_per_magnetic_atom": -0.9}, {"order": "parallel spins", "energy_meV_per_magnetic_atom": 0}]}, "ground_state": {"method": "r²SCAN+U+rVV10", "program": "dft", "energy_above_hull_meV_per_atom": 63}, "notes_on_the_results": {"notes": ["By their coarse meshes of k-points, the list's energies can be several meV off.", "The crystal's relaxation moved far from the starting structure.", "Spins are parallel out to 6.18 Å, and opposed in all of the Mo–Mo pairs at 7.03 Å and in all at 7.89 Å. The spins form alternating (011) layers, 5.2 Å apart. With its spins parallel, the net moment is 3.00 μB per formula unit, which counts the spin outside the spheres too.", "This is the lowest state found from 13 collinear starts. The list's distances and energies, per Mo, are from rougher runs with fewer k-points, on the structure relaxed from parallel spins. With the full k-points, and relaxed only where that promised a gain, this state lies 1.4 meV per Mo below parallel spins. Relaxing this order promised next to no gain, so its structure is the one to which the parallel start relaxed. The list leaves out further states, from −0.4 up.", "The gap in r²SCAN+U+rVV10 may be too narrow, but a U on Mo or W can also open a gap in a crystal that is really a metal."]}}